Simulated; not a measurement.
{"material": "CrP₂ on β-Ga₂O₃(100)", "family": "contacts to zinc oxide and gallium oxide", "design": {"semiconductor": "beta-Ga2O3", "face": "(100)", "contact": "CrP2"}, "name": "CrP₂ on β-Ga₂O₃(100)", "semiconductor": "beta-Ga2O3", "semiconductor_face": "(100)", "contact": "CrP2", "contact_structure": "relaxed from COD 2107004", "contact_space_group": "C2/m", "spin": "none, so any magnetic order is left out", "terminating_element": null, "segregated_element": null, "method": "Periodic cells of alternating semiconductor and contact, each with two interfaces and its own orientation of the contact, which takes the strain. The learned potential PET-MAD chose each cell's endings and arrangement. The DFT code then relaxed all but the semiconductor's middle in r²SCAN (PAW, 480 eV). A barrier joins r²SCAN's Fermi level to the bulk's HSE06 band edges through the electrostatic potential in that middle. It and the interface energy are means of the cell's two interfaces. The interface energy is against the bulk semiconductor and the strained contact, whose strain energy is the learned potential's, at the chemical potentials given, which are in the middle of any range that is left free, and against the pure element for any added atoms. That with no reservoir has each cell at the potentials that favour it least, of those that the two crystals allow. A relaxation has settled once its forces are under 0.12 eV/Å and the next step promises under 0.03 eV, or once they are under 0.35 eV/Å and two steps have gained under 0.03 eV.", "check_against_measurements": {"summary": "This method failed its comparison with measurements on such contacts. Against published electron barriers of 28 contacts on ZnO and β-Ga₂O₃, it was 0.57 eV off (root mean square), and 0.28 eV too low on average. The difference between two contacts was 0.75 eV off, which is worse than the 0.25 eV of predicting none, as it makes barriers vary with the metal far more than measured ones do. Compounds and interface energies are unchecked. That comparison came before the search was made to favour stoichiometric faces, and a rerun of most of its cases was still worse than predicting none. The calculated gaps of ZnO and β-Ga₂O₃ are only 2.50 and 4.19 eV, against a measured 3.35 (as quoted in Allen's thesis, University of Canterbury, 2008) and 4.88 (as quoted by Mock et al., Physical Review B 96, 245205, 2017), so hole barriers are probably too low. So these values are this method's, and aren't known to be a real contact's.", "properties": {}}, "notes": ["every interface is clean and at 0 K; the search lets the outer 3 to 4 Å of each crystal mix, which for a reactive metal can take up most or all of the contact, as that may be only 11 Å thick", "the search is short and can miss the lowest arrangement, and the barriers have no image lowering or band bending", "the k-mesh is shifted to leave out the zone's centre, so states at a band's very edge aren't sampled; a negative barrier means that the Fermi level lies in the band, and its size is rough", "in choosing the cells, any more or less O than a stoichiometric face has was priced at whichever end of the semiconductor's range of chemical potentials favours it least"], "caution": "Some of these results are doubtful; see the notes after them.", "electron_barrier_eV": 1.39, "hole_barrier_eV": 2.8, "hse06_band_gap_eV": 4.19, "interface_energy_J_per_m2": 1.75, "interface_energy_with_no_reservoir_J_per_m2": 1.83, "values_are": "means over the cells", "cells_without_a_result": 0, "barrier_standard_error_eV": 0.16, "barrier_standard_error_is": "from the 0.27 eV by which such a contact's cells usually scatter", "chemical_potentials_against_the_elements_eV": {"Ga": -2.61, "O": -1.74, "Cr": -0.66, "P": -0.33}, "cells": [{"contact_face": "(20-1)", "contact_strains_percent": [-1.6, -3.4], "area_angstrom2": 70.6, "formula": "Cr32Ga64O96P66", "electron_barrier_eV": 1.57, "hole_barrier_eV": 2.61, "interface_energy_J_per_m2": 1.67, "k_mesh": [6, 2, 1], "largest_force_eV_per_angstrom": 0.171, "relaxation_settled": true, "thickest_mixed_layer_angstrom": 0.0, "contact_atoms": 98, "contact_atoms_over_3.6_angstrom_from_the_semiconductors": 90, "structure_from_the_learned_potential": {"lattice_angstrom": [[0.0, 5.808, 0.0], [-12.153, 0.0, 0.0], [1.508, 2.099, 43.955]], "species": ["P", "P", "P", "P", "P", "P", "P", "P", "Cr", "Cr", "Cr", "Cr", "Cr", "Cr", "Cr", "Cr", "P", "P", "P", "P", "P", "P", "P", "P", "P", "P", "O", "O", "O", "O", "O", "O", "O", "O", "Ga", "Ga", "Ga", "Ga", "Ga", "Ga", "Ga", "Ga", "O", "O", "O", "O", "O", "O", "O", "O", "Ga", "Ga", "Ga", "Ga", "Ga", "Ga", "Ga", "Ga", "O", "O", "O", "O", "O", "O", "O", "O", "O", "O", "O", "O", "O", "O", "O", "O", "Ga", "Ga", "Ga", "Ga", "Ga", "Ga", "Ga", "Ga", "O", "O", "O", "O", "O", "O", "O", "O", "Ga", "Ga", "Ga", "Ga", "Ga", "Ga", "Ga", "Ga", "O", "O", "O", "O", "O", "O", "O", "O", "O", "O", "O", "O", "O", "O", "O", "O", "Ga", "Ga", "Ga", "Ga", "Ga", "Ga", "Ga", "Ga", "O", "O", "O", "O", "O", "O", "O", "O", "Ga", "Ga", "Ga", "Ga", "Ga", "Ga", "Ga", "Ga", "O", "O", "O", "O", "O", "O", "O", "O", "O", "O", "O", "O", "O", "O", "O", "O", "Ga", "Ga", "Ga", "Ga", "Ga", "Ga", "Ga", "Ga", "O", "O", "O", "O", "O", "O", "O", "O", "Ga", "Ga", "Ga", "Ga", "Ga", "Ga", "Ga", "Ga", "O", "O", "O", "O", "O", "O", "O", "O", "P", "P", "P", "P", "P", "P", "P", "P", "Cr", "Cr", "Cr", "Cr", "Cr", "Cr", "Cr", "Cr", "P", "P", "P", "P", "P", "P", "P", "P", "P", "P", "P", "P", "P", "P", "P", "P", "Cr", "Cr", "Cr", "Cr", "Cr", "Cr", "Cr", "Cr", "P", "P", "P", "P", "P", "P", "P", "P", "P", "P", "P", "P", "P", "P", "P", "P", "Cr", "Cr", "Cr", "Cr", "Cr", "Cr", "Cr", "Cr", "P", "P", "P", "P", "P", "P", "P", "P"], "cartesian_positions_angstrom": [[-1.135, 3.706, -17.626], [-1.136, 0.792, -17.626], [-7.213, 5.157, -17.626], [-7.212, 2.242, -17.626], [-3.825, 5.154, -17.43], [-9.902, 0.792, -17.43], [-9.895, 3.697, -17.327], [-3.819, 2.249, -17.326], [-11.571, 5.146, -16.887], [-5.495, 0.802, -16.887], [-11.579, 2.252, -16.881], [-5.502, 3.696, -16.88], [-1.969, 2.249, -16.048], [-8.046, 3.702, -16.048], [-2.001, 5.159, -16.045], [-8.078, 0.788, -16.044], [-3.684, 3.749, -15.286], [-9.761, 2.2, -15.29], [-9.76, 5.189, -15.263], [-3.683, 0.76, -15.267], [-0.34, 0.778, -15.118], [-6.416, 5.173, -15.119], [-0.394, 3.723, -15.118], [-6.472, 2.228, -15.117], [-9.17, 3.674, -13.868], [-3.094, 2.268, -13.867], [-10.633, 1.699, -10.995], [-7.595, 1.698, -10.991], [-4.563, 1.678, -10.981], [-4.559, 4.195, -10.973], [-1.518, 4.196, -10.968], [-1.511, 1.678, -10.978], [-10.642, 4.215, -10.96], [-7.588, 4.214, -10.955], [-9.115, 2.959, -10.717], [-3.038, 2.93, -10.718], [-0.0, 2.944, -10.7], [-6.077, 2.944, -10.7], [-4.558, 0.036, -10.083], [-10.634, 0.061, -10.083], [-7.594, 0.06, -10.081], [-1.517, 0.037, -10.08], [-6.075, 0.061, -9.026], [-9.114, 0.07, -9.029], [-3.038, 0.052, -9.029], [0.002, 0.061, -9.026], [-9.114, 2.92, -8.82], [-3.038, 2.913, -8.82], [0.001, 2.917, -8.81], [-6.076, 2.916, -8.81], [-7.598, 2.952, -7.79], [-1.521, 2.948, -7.791], [-10.63, 2.952, -7.79], [-4.554, 2.948, -7.791], [-6.076, 5.765, -7.065], [-9.115, 5.769, -7.066], [-3.038, 5.764, -7.065], [0.0, 5.765, -7.065], [-7.596, 4.57, -6.953], [-1.519, 4.566, -6.953], [-4.556, 4.566, -6.953], [-10.632, 4.569, -6.952], [-4.556, 1.344, -6.867], [-7.597, 1.347, -6.867], [-10.633, 1.347, -6.867], [-1.52, 1.344, -6.867], [-3.037, 0.159, -5.046], [0.0, 0.159, -5.047], [-9.114, 0.16, -5.045], [-6.076, 0.159, -5.047], [-3.038, 2.77, -4.931], [0.0, 2.77, -4.931], [-9.115, 2.77, -4.931], [-6.076, 2.77, -4.931], [-1.519, 1.561, -4.864], [-10.634, 1.561, -4.864], [-7.596, 1.561, -4.864], [-4.557, 1.561, -4.864], [-3.038, 4.38, -4.054], [0.0, 4.38, -4.054], [-9.115, 4.38, -4.054], [-6.076, 4.38, -4.054], [-1.519, 4.423, -3.02], [-10.634, 4.423, -3.02], [-7.596, 4.423, -3.02], [-4.557, 4.423, -3.02], [-1.519, 1.426, -2.931], [-10.634, 1.426, -2.931], [-7.596, 1.426, -2.931], [-4.557, 1.426, -2.931], [0.0, 1.469, -1.897], [-9.115, 1.469, -1.897], [-6.076, 1.469, -1.897], [-3.038, 1.469, -1.897], [-1.519, 4.288, -1.087], [-10.634, 4.288, -1.087], [-7.596, 4.288, -1.087], [-4.557, 4.288, -1.087], [0.0, 3.079, -1.02], [-9.115, 3.079, -1.02], [-6.076, 3.079, -1.02], [-3.038, 3.079, -1.02], [0.0, 5.69, -0.913], [-9.115, 5.69, -0.913], [-6.076, 5.69, -0.913], [-3.038, 5.69, -0.913], [-1.519, 4.504, 0.913], [-10.634, 4.504, 0.913], [-7.596, 4.504, 0.913], [-4.557, 4.504, 0.913], [-1.519, 1.308, 1.02], [-10.634, 1.308, 1.02], [-7.596, 1.308, 1.02], [-4.557, 1.308, 1.02], [0.0, 0.099, 1.087], [-9.115, 0.099, 1.087], [-6.076, 0.099, 1.087], [-3.038, 0.099, 1.087], [-1.519, 2.918, 1.897], [-10.634, 2.918, 1.897], [-7.596, 2.918, 1.897], [-4.557, 2.918, 1.897], [0.0, 2.961, 2.931], [-9.115, 2.961, 2.931], [-6.076, 2.961, 2.931], [-3.038, 2.961, 2.931], [0.0, 5.772, 3.02], [-9.115, 5.772, 3.02], [-6.076, 5.772, 3.02], [-3.038, 5.772, 3.02], [-10.634, 0.006, 4.054], [-7.596, 0.006, 4.054], [-4.557, 0.006, 4.054], [-1.519, 0.006, 4.054], [0.0, 2.826, 4.864], [-9.115, 2.826, 4.864], [-6.076, 2.826, 4.864], [-3.038, 2.826, 4.864], [-10.634, 1.616, 4.931], [-7.596, 1.616, 4.931], [-4.557, 1.616, 4.931], [-1.519, 1.616, 4.931], [-10.634, 4.228, 5.048], [-7.601, 4.228, 5.049], [-4.559, 4.227, 5.046], [-1.517, 4.228, 5.048], [-3.038, 3.045, 6.865], [-6.082, 3.044, 6.867], [-12.147, 3.042, 6.871], [-9.121, 3.04, 6.875], [-3.04, 5.626, 6.953], [-6.085, 5.629, 6.954], [-12.15, 5.632, 6.96], [-9.121, 5.635, 6.965], [-4.564, 4.432, 7.056], [-1.517, 4.433, 7.058], [-7.605, 4.432, 7.063], [-10.635, 4.431, 7.065], [-3.037, 1.44, 7.783], [-6.084, 1.44, 7.789], [-12.141, 1.441, 7.804], [-9.124, 1.442, 7.814], [-4.559, 1.471, 8.804], [-1.519, 1.472, 8.809], [-7.596, 1.472, 8.825], [-10.636, 1.474, 8.852], [-4.565, 4.324, 9.015], [-1.515, 4.324, 9.018], [-7.605, 4.326, 9.026], [-10.636, 4.325, 9.035], [-3.041, 4.34, 10.057], [-6.082, 4.341, 10.071], [-0.004, 4.341, 10.083], [-9.118, 4.342, 10.09], [-1.526, 1.443, 10.696], [-4.562, 1.443, 10.694], [-7.595, 1.445, 10.721], [-10.638, 1.445, 10.768], [-3.039, 0.181, 10.94], [-6.073, 0.18, 10.956], [-3.042, 2.7, 10.962], [-6.076, 2.704, 10.979], [-0.016, 0.179, 10.976], [-9.108, 0.18, 10.98], [-0.02, 2.705, 10.997], [-9.11, 2.706, 11.002], [-10.412, 1.438, 13.991], [-10.404, 4.342, 13.993], [-4.34, 2.892, 14.049], [-4.34, 5.794, 14.046], [-7.148, 1.439, 14.132], [-7.15, 4.342, 14.161], [-1.074, 5.792, 14.183], [-1.074, 2.893, 14.187], [-8.794, 2.888, 14.92], [-8.794, 5.798, 14.919], [-2.715, 1.44, 14.935], [-2.714, 4.344, 14.94], [-11.339, 2.888, 15.742], [-11.339, 5.797, 15.743], [-5.268, 1.439, 15.767], [-5.267, 4.343, 15.766], [-6.938, 5.798, 16.18], [-6.938, 2.889, 16.18], [-0.856, 1.439, 16.188], [-0.853, 4.344, 16.191], [-9.628, 4.344, 16.498], [-9.623, 1.44, 16.506], [-3.552, 2.892, 16.518], [-3.552, 5.798, 16.518], [-4.885, 4.345, 18.134], [-4.885, 1.441, 18.135], [-10.955, 5.797, 18.127], [-10.955, 2.893, 18.127], [-7.529, 5.796, 18.328], [-7.529, 2.894, 18.328], [-1.452, 1.441, 18.333], [-1.452, 4.345, 18.334], [-9.216, 4.346, 18.899], [-9.216, 1.442, 18.899], [-3.138, 5.798, 18.904], [-3.138, 2.894, 18.905], [-5.704, 5.797, 19.826], [-5.704, 2.893, 19.827], [-11.779, 1.441, 19.823], [-11.778, 4.345, 19.823], [-7.388, 4.347, 20.343], [-7.387, 1.441, 20.343], [-1.308, 5.798, 20.345], [-1.308, 2.894, 20.346], [-10.04, 5.798, 20.581], [-10.038, 2.894, 20.58], [-3.961, 1.442, 20.584], [-3.963, 4.346, 20.585], [-5.299, 5.798, 22.225], [-5.297, 2.895, 22.224], [-11.373, 1.443, 22.222], [-11.374, 4.347, 22.223], [-7.952, 1.436, 22.453], [-7.953, 4.352, 22.452], [-1.876, 2.9, 22.455], [-1.877, 5.792, 22.453], [-9.634, 5.799, 22.983], [-9.634, 2.895, 22.977], [-3.558, 1.443, 22.978], [-3.557, 4.347, 22.984], [-6.124, 1.44, 23.903], [-6.124, 4.347, 23.901], [-0.047, 2.896, 23.902], [-0.047, 5.797, 23.9], [-7.806, 5.798, 24.486], [-7.808, 2.895, 24.445], [-1.731, 1.443, 24.445], [-1.729, 4.348, 24.487], [-10.466, 1.44, 24.679], [-10.468, 4.35, 24.68], [-4.39, 2.898, 24.68], [-4.392, 5.796, 24.682]]}, "structure_relaxed_in_r2scan": {"lattice_angstrom": [[0.0, 5.808, 0.0], [-12.153, 0.0, 0.0], [1.552, 2.096, 43.871]], "species": ["P", "P", "P", "P", "P", "P", "P", "P", "Cr", "Cr", "Cr", "Cr", "Cr", "Cr", "Cr", "Cr", "P", "P", "P", "P", "P", "P", "P", "P", "P", "P", "O", "O", "O", "O", "O", "O", "O", "O", "Ga", "Ga", "Ga", "Ga", "Ga", "Ga", "Ga", "Ga", "O", "O", "O", "O", "O", "O", "O", "O", "Ga", "Ga", "Ga", "Ga", "Ga", "Ga", "Ga", "Ga", "O", "O", "O", "O", "O", "O", "O", "O", "O", "O", "O", "O", "O", "O", "O", "O", "Ga", "Ga", "Ga", "Ga", "Ga", "Ga", "Ga", "Ga", "O", "O", "O", "O", "O", "O", "O", "O", "Ga", "Ga", "Ga", "Ga", "Ga", "Ga", "Ga", "Ga", "O", "O", "O", "O", "O", "O", "O", "O", "O", "O", "O", "O", "O", "O", "O", "O", "Ga", "Ga", "Ga", "Ga", "Ga", "Ga", "Ga", "Ga", "O", "O", "O", "O", "O", "O", "O", "O", "Ga", "Ga", "Ga", "Ga", "Ga", "Ga", "Ga", "Ga", "O", "O", "O", "O", "O", "O", "O", "O", "O", "O", "O", "O", "O", "O", "O", "O", "Ga", "Ga", "Ga", "Ga", "Ga", "Ga", "Ga", "Ga", "O", "O", "O", "O", "O", "O", "O", "O", "Ga", "Ga", "Ga", "Ga", "Ga", "Ga", "Ga", "Ga", "O", "O", "O", "O", "O", "O", "O", "O", "P", "P", "P", "P", "P", "P", "P", "P", "Cr", "Cr", "Cr", "Cr", "Cr", "Cr", "Cr", "Cr", "P", "P", "P", "P", "P", "P", "P", "P", "P", "P", "P", "P", "P", "P", "P", "P", "Cr", "Cr", "Cr", "Cr", "Cr", "Cr", "Cr", "Cr", "P", "P", "P", "P", "P", "P", "P", "P", "P", "P", "P", "P", "P", "P", "P", "P", "Cr", "Cr", "Cr", "Cr", "Cr", "Cr", "Cr", "Cr", "P", "P", "P", "P", "P", "P", "P", "P"], "cartesian_positions_angstrom": [[-1.175, 3.714, -17.604], [-1.185, 0.785, -17.609], [-7.262, 5.166, -17.609], [-7.251, 2.237, -17.604], [-3.842, 5.158, -17.356], [-9.918, 0.793, -17.356], [-9.896, 3.7, -17.28], [-3.819, 2.251, -17.28], [-11.599, 5.152, -16.829], [-5.523, 0.799, -16.828], [-11.614, 2.249, -16.816], [-5.538, 3.702, -16.816], [-1.965, 2.248, -15.986], [-8.042, 3.703, -15.986], [-1.998, 5.166, -15.999], [-8.075, 0.785, -15.999], [-3.666, 3.736, -15.306], [-9.742, 2.215, -15.307], [-9.74, 5.181, -15.248], [-3.663, 0.77, -15.247], [-0.194, 0.765, -15.025], [-6.27, 5.186, -15.025], [-0.286, 3.728, -15.057], [-6.363, 2.222, -15.057], [-9.196, 3.664, -13.811], [-3.119, 2.287, -13.811], [-10.636, 1.695, -10.979], [-7.599, 1.693, -10.982], [-4.57, 1.675, -10.958], [-4.56, 4.191, -10.959], [-1.522, 4.193, -10.962], [-1.513, 1.676, -10.964], [-10.646, 4.211, -10.937], [-7.59, 4.21, -10.943], [-9.117, 2.954, -10.725], [-3.041, 2.927, -10.727], [-0.003, 2.941, -10.71], [-6.08, 2.939, -10.71], [-4.562, 0.03, -10.079], [-10.638, 0.058, -10.079], [-7.596, 0.056, -10.082], [-1.519, 0.033, -10.082], [-6.079, 0.057, -9.017], [-9.116, 0.068, -9.021], [-3.04, 0.048, -9.022], [-0.003, 0.059, -9.017], [-9.116, 2.92, -8.824], [-3.039, 2.912, -8.825], [-0.002, 2.916, -8.815], [-6.079, 2.915, -8.815], [-7.6, 2.952, -7.799], [-1.523, 2.948, -7.8], [-10.633, 2.952, -7.8], [-4.557, 2.947, -7.802], [-6.078, 5.764, -7.062], [-9.116, 5.769, -7.064], [-3.04, 5.763, -7.063], [-0.002, 5.765, -7.062], [-7.599, 4.568, -6.952], [-1.521, 4.564, -6.953], [-4.558, 4.564, -6.954], [-10.634, 4.568, -6.954], [-4.557, 1.343, -6.867], [-7.597, 1.346, -6.866], [-10.634, 1.347, -6.867], [-1.522, 1.343, -6.866], [-3.039, 0.164, -5.038], [-0.001, 0.164, -5.039], [-9.116, 0.165, -5.038], [-6.077, 0.164, -5.039], [-3.038, 2.77, -4.931], [0.0, 2.77, -4.931], [-9.115, 2.77, -4.931], [-6.076, 2.77, -4.931], [-1.519, 1.561, -4.864], [-10.634, 1.561, -4.864], [-7.596, 1.561, -4.864], [-4.557, 1.561, -4.864], [-3.038, 4.38, -4.054], [0.0, 4.38, -4.054], [-9.115, 4.38, -4.054], [-6.076, 4.38, -4.054], [-1.519, 4.423, -3.02], [-10.634, 4.423, -3.02], [-7.596, 4.423, -3.02], [-4.557, 4.423, -3.02], [-1.519, 1.426, -2.931], [-10.634, 1.426, -2.931], [-7.596, 1.426, -2.931], [-4.557, 1.426, -2.931], [0.0, 1.469, -1.897], [-9.115, 1.469, -1.897], [-6.076, 1.469, -1.897], [-3.038, 1.469, -1.897], [-1.519, 4.288, -1.087], [-10.634, 4.288, -1.087], [-7.596, 4.288, -1.087], [-4.557, 4.288, -1.087], [0.0, 3.079, -1.02], [-9.115, 3.079, -1.02], [-6.076, 3.079, -1.02], [-3.038, 3.079, -1.02], [0.0, 5.69, -0.913], [-9.115, 5.69, -0.913], [-6.076, 5.69, -0.913], [-3.038, 5.69, -0.913], [-1.519, 4.504, 0.913], [-10.634, 4.504, 0.913], [-7.596, 4.504, 0.913], [-4.557, 4.504, 0.913], [-1.519, 1.308, 1.02], [-10.634, 1.308, 1.02], [-7.596, 1.308, 1.02], [-4.557, 1.308, 1.02], [0.0, 0.099, 1.087], [-9.115, 0.099, 1.087], [-6.076, 0.099, 1.087], [-3.038, 0.099, 1.087], [-1.519, 2.918, 1.897], [-10.634, 2.918, 1.897], [-7.596, 2.918, 1.897], [-4.557, 2.918, 1.897], [0.0, 2.961, 2.931], [-9.115, 2.961, 2.931], [-6.076, 2.961, 2.931], [-3.038, 2.961, 2.931], [0.0, 5.772, 3.02], [-9.115, 5.772, 3.02], [-6.076, 5.772, 3.02], [-3.038, 5.772, 3.02], [-10.634, 0.006, 4.054], [-7.596, 0.006, 4.054], [-4.557, 0.006, 4.054], [-1.519, 0.006, 4.054], [0.0, 2.826, 4.864], [-9.115, 2.826, 4.864], [-6.076, 2.826, 4.864], [-3.038, 2.826, 4.864], [-10.634, 1.616, 4.931], [-7.596, 1.616, 4.931], [-4.557, 1.616, 4.931], [-1.519, 1.616, 4.931], [-10.63, 4.223, 5.039], [-7.595, 4.223, 5.04], [-4.556, 4.222, 5.037], [-1.512, 4.223, 5.04], [-3.033, 3.043, 6.864], [-6.073, 3.042, 6.867], [-12.142, 3.04, 6.871], [-9.114, 3.039, 6.872], [-3.031, 5.626, 6.949], [-6.072, 5.627, 6.955], [-12.14, 5.63, 6.962], [-9.112, 5.631, 6.962], [-4.552, 4.429, 7.059], [-1.508, 4.43, 7.062], [-7.594, 4.43, 7.064], [-10.626, 4.427, 7.067], [-3.03, 1.436, 7.79], [-6.071, 1.437, 7.8], [-12.13, 1.438, 7.814], [-9.116, 1.438, 7.818], [-4.547, 1.47, 8.815], [-1.511, 1.471, 8.809], [-7.588, 1.471, 8.822], [-10.624, 1.471, 8.858], [-4.546, 4.327, 9.014], [-1.506, 4.328, 9.015], [-7.59, 4.328, 9.02], [-10.62, 4.328, 9.029], [-3.026, 4.341, 10.071], [-6.066, 4.342, 10.072], [0.011, 4.342, 10.083], [-9.103, 4.342, 10.092], [-1.507, 1.445, 10.698], [-4.545, 1.445, 10.713], [-7.581, 1.446, 10.718], [-10.623, 1.446, 10.779], [-3.02, 0.185, 10.942], [-6.064, 0.185, 10.937], [-3.02, 2.699, 10.962], [-6.063, 2.7, 10.957], [-0.001, 0.183, 10.953], [-9.091, 0.181, 10.972], [-0.001, 2.703, 10.974], [-9.09, 2.705, 10.993], [-10.541, 1.44, 13.961], [-10.538, 4.346, 13.967], [-4.462, 2.886, 13.997], [-4.462, 5.805, 13.996], [-7.157, 1.441, 14.152], [-7.158, 4.345, 14.144], [-1.09, 5.793, 14.174], [-1.09, 2.897, 14.175], [-8.83, 2.892, 14.86], [-8.831, 5.797, 14.861], [-2.757, 1.441, 14.876], [-2.759, 4.345, 14.875], [-11.375, 2.892, 15.722], [-11.375, 5.798, 15.722], [-5.3, 1.441, 15.744], [-5.298, 4.345, 15.742], [-6.99, 5.795, 16.173], [-6.99, 2.895, 16.173], [-0.912, 1.441, 16.18], [-0.912, 4.345, 16.179], [-9.635, 4.345, 16.477], [-9.631, 1.441, 16.483], [-3.56, 2.894, 16.493], [-3.56, 5.797, 16.494], [-4.916, 4.345, 18.112], [-4.917, 1.441, 18.113], [-10.987, 5.797, 18.103], [-10.988, 2.893, 18.103], [-7.54, 5.797, 18.31], [-7.54, 2.894, 18.31], [-1.464, 1.441, 18.314], [-1.464, 4.345, 18.315], [-9.228, 4.345, 18.879], [-9.227, 1.441, 18.879], [-3.15, 5.797, 18.884], [-3.15, 2.893, 18.884], [-5.73, 5.797, 19.794], [-5.73, 2.893, 19.794], [-11.805, 1.441, 19.79], [-11.804, 4.345, 19.79], [-7.415, 4.345, 20.314], [-7.414, 1.441, 20.316], [-1.336, 5.797, 20.316], [-1.335, 2.893, 20.318], [-10.045, 5.797, 20.558], [-10.043, 2.893, 20.557], [-3.967, 1.441, 20.562], [-3.97, 4.345, 20.563], [-5.304, 5.796, 22.19], [-5.3, 2.894, 22.19], [-11.376, 1.44, 22.188], [-11.38, 4.346, 22.188], [-7.936, 1.437, 22.431], [-7.937, 4.349, 22.429], [-1.859, 2.897, 22.432], [-1.86, 5.793, 22.43], [-9.619, 5.797, 22.965], [-9.62, 2.893, 22.959], [-3.543, 1.441, 22.961], [-3.542, 4.345, 22.967], [-6.121, 1.44, 23.873], [-6.121, 4.345, 23.87], [-0.044, 2.894, 23.872], [-0.044, 5.797, 23.869], [-7.807, 5.795, 24.448], [-7.808, 2.894, 24.418], [-1.73, 1.44, 24.418], [-1.73, 4.348, 24.449], [-10.445, 1.44, 24.644], [-10.442, 4.347, 24.642], [-4.368, 2.894, 24.645], [-4.366, 5.795, 24.643]]}}, {"contact_face": "(20-1)", "contact_strains_percent": [-0.2, -4.8], "area_angstrom2": 70.6, "formula": "Cr32Ga64O96P66", "electron_barrier_eV": 1.31, "hole_barrier_eV": 2.88, "interface_energy_J_per_m2": 1.8, "k_mesh": [4, 2, 1], "largest_force_eV_per_angstrom": 0.151, "relaxation_settled": true, "thickest_mixed_layer_angstrom": 0.0, "contact_atoms": 98, "contact_atoms_over_3.6_angstrom_from_the_semiconductors": 96, "structure_from_the_learned_potential": {"lattice_angstrom": [[-6.077, 0.0, 0.0], [-3.038, -11.616, 0.0], [1.177, -4.353, 43.987]], "species": ["P", "P", "P", "P", "P", "P", "P", "P", "Cr", "Cr", "Cr", "Cr", "Cr", "Cr", "Cr", "Cr", "P", "P", "P", "P", "P", "P", "P", "P", "P", "O", "O", "O", "O", "O", "O", "O", "O", "Ga", "Ga", "Ga", "Ga", "Ga", "Ga", "Ga", "Ga", "O", "O", "O", "O", "O", "O", "O", "O", "Ga", "Ga", "Ga", "Ga", "Ga", "Ga", "Ga", "Ga", "O", "O", "O", "O", "O", "O", "O", "O", "O", "O", "O", "O", "O", "O", "O", "O", "Ga", "Ga", "Ga", "Ga", "Ga", "Ga", "Ga", "Ga", "O", "O", "O", "O", "O", "O", "O", "O", "Ga", "Ga", "Ga", "Ga", "Ga", "Ga", "Ga", "Ga", "O", "O", "O", "O", "O", "O", "O", "O", "O", "O", "O", "O", "O", "O", "O", "O", "Ga", "Ga", "Ga", "Ga", "Ga", "Ga", "Ga", "Ga", "O", "O", "O", "O", "O", "O", "O", "O", "Ga", "Ga", "Ga", "Ga", "Ga", "Ga", "Ga", "Ga", "O", "O", "O", "O", "O", "O", "O", "O", "O", "O", "O", "O", "O", "O", "O", "O", "Ga", "Ga", "Ga", "Ga", "Ga", "Ga", "Ga", "Ga", "O", "O", "O", "O", "O", "O", "O", "O", "Ga", "Ga", "Ga", "Ga", "Ga", "Ga", "Ga", "Ga", "O", "O", "O", "O", "O", "O", "O", "O", "P", "P", "P", "P", "P", "P", "P", "P", "P", "Cr", "Cr", "Cr", "Cr", "Cr", "Cr", "Cr", "Cr", "P", "P", "P", "P", "P", "P", "P", "P", "P", "P", "P", "P", "P", "P", "P", "P", "Cr", "Cr", "Cr", "Cr", "Cr", "Cr", "Cr", "Cr", "P", "P", "P", "P", "P", "P", "P", "P", "P", "P", "P", "P", "P", "P", "P", "P", "Cr", "Cr", "Cr", "Cr", "Cr", "Cr", "Cr", "Cr", "P", "P", "P", "P", "P", "P", "P", "P"], "cartesian_positions_angstrom": [[-3.934, -10.616, -17.084], [-6.221, -1.909, -17.08], [-5.464, -4.798, -17.07], [-4.693, -7.714, -17.068], [-3.348, -2.707, -16.836], [-7.894, -8.548, -16.822], [-7.136, -11.439, -16.788], [-2.593, -5.634, -16.781], [-2.139, -0.865, -16.37], [-5.93, -9.582, -16.364], [-1.394, -3.774, -16.34], [-6.705, -6.67, -16.321], [-5.853, -0.263, -15.484], [-4.347, -6.075, -15.477], [-5.076, -3.146, -15.476], [-3.562, -8.979, -15.465], [-7.68, -10.039, -14.789], [-3.89, -1.286, -14.78], [-3.105, -4.145, -14.712], [-2.326, -7.161, -14.704], [-4.754, -10.827, -14.593], [-0.967, -2.114, -14.588], [-6.216, -4.973, -14.574], [-5.524, -7.95, -14.558], [-3.265, -5.791, -13.346], [-7.593, -9.93, -11.005], [-4.564, -4.113, -10.982], [-4.552, -9.929, -10.996], [-1.52, -4.114, -10.991], [-4.555, -1.601, -10.984], [-1.518, -1.6, -10.965], [-7.596, -7.415, -10.969], [-4.561, -7.418, -10.959], [-6.08, -2.857, -10.705], [-3.038, -2.855, -10.706], [-6.076, -8.678, -10.712], [-3.036, -8.68, -10.702], [-4.559, -5.76, -10.082], [-1.52, -5.759, -10.089], [-7.592, -11.568, -10.092], [-4.554, -11.565, -10.084], [-6.079, -5.747, -9.032], [-3.038, -5.747, -9.032], [-3.032, -11.554, -9.034], [-6.076, -11.554, -9.034], [-6.076, -2.889, -8.816], [-3.039, -2.89, -8.817], [-6.077, -8.705, -8.819], [-3.036, -8.704, -8.815], [-1.519, -2.858, -7.791], [-4.557, -2.858, -7.789], [-4.558, -8.666, -7.792], [-7.593, -8.666, -7.79], [-6.078, -5.849, -7.064], [-3.039, -5.849, -7.064], [-6.075, -0.041, -7.065], [-3.038, -0.04, -7.065], [-4.558, -7.047, -6.96], [-1.518, -1.238, -6.96], [-7.596, -7.048, -6.957], [-4.556, -1.239, -6.957], [-4.557, -4.463, -6.87], [-4.557, -10.27, -6.871], [-1.52, -4.462, -6.87], [-7.594, -10.27, -6.869], [-3.038, -11.457, -5.049], [-6.076, -11.457, -5.049], [-6.076, -5.649, -5.049], [-3.038, -5.649, -5.049], [-3.038, -8.846, -4.931], [-6.076, -8.846, -4.931], [-6.076, -3.038, -4.931], [-3.038, -3.038, -4.931], [-7.596, -10.055, -4.864], [-4.557, -10.055, -4.864], [-4.557, -4.247, -4.864], [-1.519, -4.247, -4.864], [-6.076, -1.428, -4.054], [-3.038, -1.428, -4.054], [-6.076, -7.236, -4.054], [-3.038, -7.236, -4.054], [-4.557, -1.385, -3.02], [-1.519, -1.385, -3.02], [-4.557, -7.193, -3.02], [-7.596, -7.193, -3.02], [-7.596, -10.19, -2.931], [-4.557, -10.19, -2.931], [-4.557, -4.382, -2.931], [-1.519, -4.382, -2.931], [-6.076, -10.147, -1.897], [-3.038, -10.147, -1.897], [-3.038, -4.339, -1.897], [-6.076, -4.339, -1.897], [-4.557, -1.52, -1.087], [-1.519, -1.52, -1.087], [-4.557, -7.328, -1.087], [-7.596, -7.328, -1.087], [-3.038, -2.729, -1.02], [-6.076, -2.729, -1.02], [-3.038, -8.537, -1.02], [-6.076, -8.537, -1.02], [-3.038, -0.118, -0.913], [-6.076, -0.118, -0.913], [-3.038, -5.926, -0.913], [-6.076, -5.926, -0.913], [-4.557, -1.303, 0.913], [-1.519, -1.303, 0.913], [-4.557, -7.111, 0.913], [-7.596, -7.111, 0.913], [-7.596, -10.308, 1.02], [-4.557, -10.308, 1.02], [-4.557, -4.5, 1.02], [-1.519, -4.5, 1.02], [-6.076, -11.517, 1.087], [-3.038, -11.517, 1.087], [-3.038, -5.709, 1.087], [-6.076, -5.709, 1.087], [-4.557, -2.89, 1.897], [-1.519, -2.89, 1.897], [-4.557, -8.698, 1.897], [-7.596, -8.698, 1.897], [-3.038, -2.847, 2.931], [-6.076, -2.847, 2.931], [-3.038, -8.655, 2.931], [-6.076, -8.655, 2.931], [-3.038, -0.036, 3.02], [-6.076, -0.036, 3.02], [-3.038, -5.844, 3.02], [-6.076, -5.844, 3.02], [-4.557, -11.61, 4.054], [-7.596, -11.61, 4.054], [-1.519, -5.802, 4.054], [-4.557, -5.802, 4.054], [-3.038, -2.982, 4.864], [-6.076, -2.982, 4.864], [-3.038, -8.79, 4.864], [-6.076, -8.79, 4.864], [-1.519, -4.192, 4.931], [-4.557, -4.192, 4.931], [-7.596, -10.0, 4.931], [-4.557, -10.0, 4.931], [-1.519, -1.58, 5.05], [-4.557, -1.58, 5.05], [-7.596, -7.388, 5.05], [-4.558, -7.388, 5.05], [-3.039, -8.575, 6.87], [-6.076, -8.575, 6.872], [-3.037, -2.767, 6.871], [-6.075, -2.768, 6.872], [-3.04, -5.991, 6.959], [-6.078, -5.992, 6.962], [-3.038, -0.183, 6.962], [-6.077, -0.183, 6.96], [-7.598, -7.188, 7.065], [-4.559, -7.189, 7.065], [-4.558, -1.38, 7.064], [-1.52, -1.381, 7.065], [-3.038, -10.179, 7.791], [-3.036, -4.371, 7.79], [-6.074, -10.179, 7.793], [-6.074, -4.371, 7.792], [-7.595, -10.144, 8.816], [-4.555, -10.143, 8.819], [-1.517, -4.341, 8.817], [-4.554, -4.341, 8.817], [-4.558, -7.294, 9.034], [-7.602, -7.293, 9.034], [-4.557, -1.486, 9.034], [-1.517, -1.486, 9.034], [-6.08, -7.28, 10.084], [-3.041, -7.277, 10.091], [-6.075, -1.47, 10.091], [-3.037, -1.47, 10.085], [-7.598, -10.165, 10.703], [-4.558, -4.374, 10.707], [-1.517, -4.372, 10.707], [-4.559, -10.168, 10.713], [-6.072, -11.428, 10.964], [-6.077, -5.63, 10.965], [-3.037, -11.43, 10.97], [-3.039, -5.629, 10.982], [-6.076, -3.116, 10.992], [-3.033, -3.116, 10.99], [-6.082, -8.917, 10.994], [-3.041, -8.916, 11.003], [-4.312, -1.447, 13.347], [-5.093, -10.897, 14.568], [-1.353, -2.26, 14.586], [-6.605, -5.121, 14.599], [-5.86, -8.022, 14.608], [-5.244, -0.072, 14.706], [-4.465, -3.096, 14.715], [-3.68, -5.95, 14.778], [-2.927, -8.809, 14.789], [-7.05, -9.867, 15.474], [-2.493, -4.088, 15.48], [-3.224, -1.158, 15.481], [-7.796, -6.968, 15.494], [-0.864, -0.564, 16.326], [-6.175, -3.461, 16.346], [-4.678, -9.266, 16.369], [-5.429, -6.369, 16.376], [-4.974, -1.602, 16.786], [-3.47, -7.412, 16.797], [-2.714, -10.302, 16.83], [-4.219, -4.528, 16.841], [-5.912, -11.134, 17.076], [-2.104, -2.434, 17.077], [-7.422, -5.323, 17.089], [-6.671, -8.231, 17.094], [-5.03, -9.357, 18.722], [-5.787, -6.455, 18.725], [-1.234, -0.647, 18.709], [-6.544, -3.547, 18.716], [-8.253, -10.184, 18.94], [-2.935, -7.279, 18.934], [-4.454, -1.47, 18.92], [-3.693, -4.375, 18.946], [-7.052, -8.324, 19.496], [-1.732, -5.42, 19.494], [-6.291, -11.229, 19.487], [-2.492, -2.516, 19.487], [-3.896, -10.62, 20.423], [-4.655, -7.716, 20.427], [-6.173, -1.906, 20.419], [-5.413, -4.81, 20.425], [-2.696, -8.762, 20.946], [-3.453, -5.859, 20.944], [-4.972, -0.051, 20.941], [-4.214, -2.949, 20.94], [-5.917, -9.588, 21.183], [-6.677, -6.683, 21.184], [-2.118, -0.875, 21.178], [-1.358, -3.777, 21.18], [-4.27, -10.709, 22.816], [-5.031, -7.806, 22.814], [-6.548, -1.996, 22.811], [-5.788, -4.901, 22.811], [-7.495, -11.535, 23.051], [-8.253, -8.636, 23.052], [-3.695, -2.824, 23.047], [-2.938, -5.726, 23.049], [-6.295, -9.679, 23.573], [-7.055, -6.774, 23.567], [-2.495, -0.964, 23.568], [-1.736, -3.868, 23.566], [-0.101, -0.355, 24.504], [-3.899, -9.069, 24.504], [-5.416, -3.26, 24.496], [-4.66, -6.164, 24.498], [-8.013, -10.116, 25.07], [-2.697, -7.21, 25.045], [-4.214, -1.402, 25.052], [-3.455, -4.306, 25.059], [-5.154, -10.937, 25.286], [-5.919, -8.037, 25.28], [-1.357, -2.227, 25.274], [-6.677, -5.129, 25.271]]}, "structure_relaxed_in_r2scan": {"lattice_angstrom": [[-6.077, 0.0, 0.0], [-3.038, -11.616, 0.0], [1.096, -4.269, 43.872]], "species": ["P", "P", "P", "P", "P", "P", "P", "P", "Cr", "Cr", "Cr", "Cr", "Cr", "Cr", "Cr", "Cr", "P", "P", "P", "P", "P", "P", "P", "P", "P", "O", "O", "O", "O", "O", "O", "O", "O", "Ga", "Ga", "Ga", "Ga", "Ga", "Ga", "Ga", "Ga", "O", "O", "O", "O", "O", "O", "O", "O", "Ga", "Ga", "Ga", "Ga", "Ga", "Ga", "Ga", "Ga", "O", "O", "O", "O", "O", "O", "O", "O", "O", "O", "O", "O", "O", "O", "O", "O", "Ga", "Ga", "Ga", "Ga", "Ga", "Ga", "Ga", "Ga", "O", "O", "O", "O", "O", "O", "O", "O", "Ga", "Ga", "Ga", "Ga", "Ga", "Ga", "Ga", "Ga", "O", "O", "O", "O", "O", "O", "O", "O", "O", "O", "O", "O", "O", "O", "O", "O", "Ga", "Ga", "Ga", "Ga", "Ga", "Ga", "Ga", "Ga", "O", "O", "O", "O", "O", "O", "O", "O", "Ga", "Ga", "Ga", "Ga", "Ga", "Ga", "Ga", "Ga", "O", "O", "O", "O", "O", "O", "O", "O", "O", "O", "O", "O", "O", "O", "O", "O", "Ga", "Ga", "Ga", "Ga", "Ga", "Ga", "Ga", "Ga", "O", "O", "O", "O", "O", "O", "O", "O", "Ga", "Ga", "Ga", "Ga", "Ga", "Ga", "Ga", "Ga", "O", "O", "O", "O", "O", "O", "O", "O", "P", "P", "P", "P", "P", "P", "P", "P", "P", "Cr", "Cr", "Cr", "Cr", "Cr", "Cr", "Cr", "Cr", "P", "P", "P", "P", "P", "P", "P", "P", "P", "P", "P", "P", "P", "P", "P", "P", "Cr", "Cr", "Cr", "Cr", "Cr", "Cr", "Cr", "Cr", "P", "P", "P", "P", "P", "P", "P", "P", "P", "P", "P", "P", "P", "P", "P", "P", "Cr", "Cr", "Cr", "Cr", "Cr", "Cr", "Cr", "Cr", "P", "P", "P", "P", "P", "P", "P", "P"], "cartesian_positions_angstrom": [[-3.857, -10.675, -16.992], [-6.136, -1.959, -16.987], [-5.383, -4.838, -16.967], [-4.603, -7.79, -16.984], [-3.307, -2.757, -16.732], [-7.826, -8.624, -16.716], [-7.093, -11.502, -16.69], [-2.539, -5.699, -16.682], [-2.083, -0.922, -16.252], [-5.86, -9.652, -16.256], [-1.332, -3.82, -16.252], [-6.613, -6.737, -16.208], [-5.798, -0.314, -15.367], [-4.289, -6.14, -15.357], [-5.003, -3.193, -15.351], [-3.493, -9.03, -15.367], [-7.59, -10.081, -14.672], [-3.804, -1.329, -14.623], [-3.041, -4.22, -14.657], [-2.273, -7.226, -14.627], [-4.719, -10.877, -14.465], [-0.97, -2.181, -14.514], [-6.244, -5.013, -14.501], [-5.52, -8.088, -14.4], [-3.164, -5.831, -13.229], [-7.599, -9.933, -10.973], [-4.566, -4.103, -10.953], [-4.552, -9.926, -10.964], [-1.522, -4.107, -10.957], [-4.562, -1.605, -10.945], [-1.524, -1.596, -10.947], [-7.596, -7.422, -10.928], [-4.56, -7.427, -10.918], [-6.087, -2.853, -10.71], [-3.038, -2.849, -10.707], [-6.078, -8.679, -10.728], [-3.036, -8.682, -10.697], [-4.559, -5.759, -10.079], [-1.522, -5.758, -10.084], [-7.597, -11.569, -10.081], [-4.559, -11.565, -10.08], [-6.08, -5.746, -9.021], [-3.039, -5.746, -9.02], [-3.039, -11.556, -9.018], [-6.079, -11.558, -9.019], [-6.075, -2.884, -8.814], [-3.047, -2.887, -8.813], [-6.078, -8.7, -8.821], [-3.038, -8.698, -8.806], [-1.522, -2.855, -7.798], [-4.562, -2.855, -7.789], [-4.563, -8.664, -7.797], [-7.592, -8.665, -7.795], [-6.078, -5.847, -7.064], [-3.04, -5.849, -7.064], [-6.078, -0.04, -7.062], [-3.04, -0.04, -7.062], [-4.561, -7.047, -6.951], [-1.521, -1.239, -6.952], [-7.596, -7.046, -6.954], [-4.559, -1.239, -6.943], [-4.559, -4.462, -6.86], [-4.559, -10.269, -6.864], [-1.52, -4.46, -6.864], [-7.595, -10.269, -6.861], [-3.039, -11.453, -5.039], [-6.079, -11.453, -5.038], [-6.077, -5.645, -5.041], [-3.041, -5.646, -5.041], [-3.038, -8.846, -4.931], [-6.076, -8.846, -4.931], [-6.076, -3.038, -4.931], [-3.038, -3.038, -4.931], [-7.596, -10.055, -4.864], [-4.557, -10.055, -4.864], [-4.557, -4.247, -4.864], [-1.519, -4.247, -4.864], [-6.076, -1.428, -4.054], [-3.038, -1.428, -4.054], [-6.076, -7.236, -4.054], [-3.038, -7.236, -4.054], [-4.557, -1.385, -3.02], [-1.519, -1.385, -3.02], [-4.557, -7.193, -3.02], [-7.596, -7.193, -3.02], [-7.596, -10.19, -2.931], [-4.557, -10.19, -2.931], [-4.557, -4.382, -2.931], [-1.519, -4.382, -2.931], [-6.076, -10.147, -1.897], [-3.038, -10.147, -1.897], [-3.038, -4.339, -1.897], [-6.076, -4.339, -1.897], [-4.557, -1.52, -1.087], [-1.519, -1.52, -1.087], [-4.557, -7.328, -1.087], [-7.596, -7.328, -1.087], [-3.038, -2.729, -1.02], [-6.076, -2.729, -1.02], [-3.038, -8.537, -1.02], [-6.076, -8.537, -1.02], [-3.038, -0.118, -0.913], [-6.076, -0.118, -0.913], [-3.038, -5.926, -0.913], [-6.076, -5.926, -0.913], [-4.557, -1.303, 0.913], [-1.519, -1.303, 0.913], [-4.557, -7.111, 0.913], [-7.596, -7.111, 0.913], [-7.596, -10.308, 1.02], [-4.557, -10.308, 1.02], [-4.557, -4.5, 1.02], [-1.519, -4.5, 1.02], [-6.076, -11.517, 1.087], [-3.038, -11.517, 1.087], [-3.038, -5.709, 1.087], [-6.076, -5.709, 1.087], [-4.557, -2.89, 1.897], [-1.519, -2.89, 1.897], [-4.557, -8.698, 1.897], [-7.596, -8.698, 1.897], [-3.038, -2.847, 2.931], [-6.076, -2.847, 2.931], [-3.038, -8.655, 2.931], [-6.076, -8.655, 2.931], [-3.038, -0.036, 3.02], [-6.076, -0.036, 3.02], [-3.038, -5.844, 3.02], [-6.076, -5.844, 3.02], [-4.557, -11.61, 4.054], [-7.596, -11.61, 4.054], [-1.519, -5.802, 4.054], [-4.557, -5.802, 4.054], [-3.038, -2.982, 4.864], [-6.076, -2.982, 4.864], [-3.038, -8.79, 4.864], [-6.076, -8.79, 4.864], [-1.519, -4.192, 4.931], [-4.557, -4.192, 4.931], [-7.596, -10.0, 4.931], [-4.557, -10.0, 4.931], [-1.516, -1.584, 5.042], [-4.556, -1.584, 5.042], [-7.59, -7.392, 5.04], [-4.559, -7.392, 5.039], [-3.039, -8.577, 6.866], [-6.075, -8.577, 6.863], [-3.036, -2.771, 6.863], [-6.075, -2.772, 6.862], [-3.036, -5.995, 6.95], [-6.074, -5.993, 6.947], [-3.034, -0.184, 6.958], [-6.076, -0.184, 6.952], [-7.593, -7.192, 7.064], [-4.556, -7.192, 7.063], [-4.556, -1.382, 7.066], [-1.516, -1.384, 7.067], [-3.04, -10.183, 7.796], [-3.033, -4.378, 7.792], [-6.07, -10.181, 7.801], [-6.072, -4.378, 7.796], [-7.595, -10.147, 8.81], [-4.552, -10.145, 8.823], [-1.518, -4.349, 8.814], [-4.549, -4.348, 8.814], [-4.551, -7.289, 9.021], [-7.596, -7.292, 9.02], [-4.551, -1.484, 9.023], [-1.515, -1.484, 9.025], [-6.073, -7.282, 10.079], [-3.035, -7.277, 10.085], [-6.071, -1.469, 10.086], [-3.034, -1.473, 10.086], [-7.592, -10.168, 10.701], [-4.556, -4.381, 10.708], [-1.505, -4.377, 10.71], [-4.554, -10.171, 10.729], [-6.07, -11.425, 10.931], [-6.07, -5.636, 10.947], [-3.034, -11.425, 10.937], [-3.032, -5.624, 10.948], [-6.071, -3.12, 10.959], [-3.026, -3.129, 10.962], [-6.08, -8.92, 10.966], [-3.032, -8.919, 10.969], [-4.376, -1.436, 13.28], [-5.057, -10.798, 14.456], [-1.295, -2.256, 14.557], [-6.568, -5.09, 14.57], [-5.857, -8.009, 14.521], [-5.266, -0.043, 14.682], [-4.497, -3.049, 14.71], [-3.733, -5.941, 14.679], [-2.986, -8.805, 14.728], [-7.083, -9.855, 15.424], [-2.535, -4.077, 15.406], [-3.25, -1.129, 15.412], [-7.817, -6.956, 15.423], [-0.924, -0.534, 16.264], [-6.205, -3.45, 16.307], [-4.716, -9.234, 16.312], [-5.454, -6.348, 16.309], [-4.998, -1.571, 16.737], [-3.483, -7.385, 16.747], [-2.751, -10.262, 16.773], [-4.23, -4.513, 16.788], [-5.973, -11.097, 17.04], [-2.155, -2.432, 17.022], [-7.477, -5.311, 17.042], [-6.718, -8.211, 17.049], [-5.054, -9.335, 18.68], [-5.808, -6.433, 18.681], [-1.257, -0.624, 18.67], [-6.573, -3.526, 18.673], [-8.297, -10.168, 18.887], [-2.978, -7.266, 18.881], [-4.497, -1.451, 18.87], [-3.736, -4.362, 18.898], [-7.084, -8.3, 19.444], [-1.765, -5.398, 19.442], [-6.324, -11.202, 19.438], [-2.527, -2.493, 19.435], [-3.915, -10.598, 20.393], [-4.673, -7.695, 20.396], [-6.192, -1.884, 20.383], [-5.433, -4.79, 20.396], [-2.705, -8.733, 20.909], [-3.464, -5.83, 20.907], [-4.983, -0.02, 20.905], [-4.225, -2.919, 20.902], [-5.944, -9.564, 21.15], [-6.707, -6.659, 21.148], [-2.149, -0.853, 21.143], [-1.387, -3.754, 21.146], [-4.292, -10.687, 22.786], [-5.055, -7.786, 22.783], [-6.574, -1.976, 22.778], [-5.812, -4.88, 22.78], [-7.536, -11.52, 23.024], [-8.294, -8.621, 23.026], [-3.737, -2.807, 23.02], [-2.978, -5.71, 23.022], [-6.327, -9.656, 23.546], [-7.085, -6.75, 23.532], [-2.527, -0.942, 23.536], [-1.769, -3.844, 23.533], [-0.118, -0.338, 24.491], [-3.915, -9.046, 24.493], [-5.435, -3.24, 24.484], [-4.677, -6.141, 24.486], [-8.021, -10.088, 25.058], [-2.707, -7.178, 25.03], [-4.221, -1.371, 25.041], [-3.464, -4.273, 25.047], [-5.185, -10.916, 25.259], [-5.945, -8.013, 25.255], [-1.388, -2.204, 25.248], [-6.711, -5.107, 25.247]]}}, {"contact_face": "(20-1)", "contact_strains_percent": [-0.2, -4.8], "area_angstrom2": 70.6, "formula": "Cr32Ga64O96P66", "electron_barrier_eV": 1.28, "hole_barrier_eV": 2.91, "interface_energy_J_per_m2": 1.79, "k_mesh": [4, 2, 1], "largest_force_eV_per_angstrom": 0.063, "relaxation_settled": true, "thickest_mixed_layer_angstrom": 0.0, "contact_atoms": 98, "contact_atoms_over_3.6_angstrom_from_the_semiconductors": 96, "structure_from_the_learned_potential": {"lattice_angstrom": [[-6.077, 0.0, 0.0], [-3.038, -11.616, 0.0], [-3.443, -1.558, 43.958]], "species": ["P", "P", "P", "P", "P", "P", "P", "P", "Cr", "Cr", "Cr", "Cr", "Cr", "Cr", "Cr", "Cr", "P", "P", "P", "P", "P", "P", "P", "P", "P", "O", "O", "O", "O", "O", "O", "O", "O", "Ga", "Ga", "Ga", "Ga", "Ga", "Ga", "Ga", "Ga", "O", "O", "O", "O", "O", "O", "O", "O", "Ga", "Ga", "Ga", "Ga", "Ga", "Ga", "Ga", "Ga", "O", "O", "O", "O", "O", "O", "O", "O", "O", "O", "O", "O", "O", "O", "O", "O", "Ga", "Ga", "Ga", "Ga", "Ga", "Ga", "Ga", "Ga", "O", "O", "O", "O", "O", "O", "O", "O", "Ga", "Ga", "Ga", "Ga", "Ga", "Ga", "Ga", "Ga", "O", "O", "O", "O", "O", "O", "O", "O", "O", "O", "O", "O", "O", "O", "O", "O", "Ga", "Ga", "Ga", "Ga", "Ga", "Ga", "Ga", "Ga", "O", "O", "O", "O", "O", "O", "O", "O", "Ga", "Ga", "Ga", "Ga", "Ga", "Ga", "Ga", "Ga", "O", "O", "O", "O", "O", "O", "O", "O", "O", "O", "O", "O", "O", "O", "O", "O", "Ga", "Ga", "Ga", "Ga", "Ga", "Ga", "Ga", "Ga", "O", "O", "O", "O", "O", "O", "O", "O", "Ga", "Ga", "Ga", "Ga", "Ga", "Ga", "Ga", "Ga", "O", "O", "O", "O", "O", "O", "O", "O", "P", "P", "P", "P", "P", "P", "P", "P", "P", "Cr", "Cr", "Cr", "Cr", "Cr", "Cr", "Cr", "Cr", "P", "P", "P", "P", "P", "P", "P", "P", "P", "P", "P", "P", "P", "P", "P", "P", "Cr", "Cr", "Cr", "Cr", "Cr", "Cr", "Cr", "Cr", "P", "P", "P", "P", "P", "P", "P", "P", "P", "P", "P", "P", "P", "P", "P", "P", "Cr", "Cr", "Cr", "Cr", "Cr", "Cr", "Cr", "Cr", "P", "P", "P", "P", "P", "P", "P", "P"], "cartesian_positions_angstrom": [[-5.171, -0.912, -17.074], [-2.885, -9.621, -17.071], [-3.642, -6.732, -17.059], [-4.413, -3.814, -17.057], [-5.76, -8.825, -16.825], [-1.214, -2.982, -16.81], [-1.972, -0.092, -16.778], [-6.515, -5.898, -16.767], [-6.968, -10.666, -16.361], [-3.178, -1.947, -16.353], [-7.714, -7.758, -16.332], [-2.403, -4.861, -16.308], [-3.259, -11.266, -15.477], [-4.763, -5.454, -15.467], [-4.035, -8.386, -15.466], [-5.551, -2.55, -15.455], [-1.428, -1.486, -14.774], [-5.22, -10.244, -14.762], [-6.007, -7.392, -14.703], [-6.782, -4.368, -14.687], [-4.359, -0.7, -14.584], [-8.144, -9.414, -14.58], [-2.895, -6.557, -14.565], [-3.591, -3.578, -14.549], [-5.842, -5.746, -13.338], [-1.52, -4.115, -10.99], [-7.597, -9.93, -10.986], [-4.56, -9.929, -11.005], [-4.554, -4.113, -10.983], [-4.55, -7.418, -10.963], [-7.594, -7.416, -10.968], [-1.523, -1.6, -10.984], [-4.564, -1.601, -10.973], [-3.036, -8.679, -10.705], [-3.042, -2.858, -10.712], [-6.078, -8.68, -10.706], [-6.081, -2.854, -10.702], [-4.553, -5.76, -10.083], [-1.516, -5.76, -10.088], [-7.598, -11.57, -10.082], [-4.56, -11.567, -10.091], [-6.074, -5.747, -9.033], [-3.034, -5.748, -9.032], [-6.076, -11.557, -9.033], [-3.043, -11.557, -9.033], [-3.037, -8.704, -8.816], [-6.074, -8.703, -8.817], [-3.038, -2.888, -8.819], [-6.079, -2.89, -8.815], [-4.556, -8.666, -7.79], [-7.594, -8.666, -7.791], [-4.557, -2.858, -7.792], [-1.521, -2.858, -7.789], [-3.037, -5.849, -7.064], [-6.076, -5.849, -7.064], [-3.039, -0.041, -7.065], [-0.002, -0.041, -7.065], [-4.556, -7.047, -6.958], [-7.594, -7.048, -6.959], [-4.558, -1.239, -6.96], [-1.52, -1.239, -6.956], [-1.519, -4.462, -6.871], [-4.557, -4.462, -6.871], [-7.596, -10.27, -6.871], [-4.558, -10.271, -6.87], [-3.038, -11.457, -5.049], [-6.076, -11.457, -5.049], [-6.076, -5.649, -5.049], [-3.037, -5.649, -5.049], [-3.038, -8.846, -4.931], [-6.076, -8.846, -4.931], [-6.076, -3.038, -4.931], [-3.038, -3.038, -4.931], [-7.596, -10.055, -4.864], [-4.557, -10.055, -4.864], [-4.557, -4.247, -4.864], [-1.519, -4.247, -4.864], [-6.076, -1.428, -4.054], [-3.038, -1.428, -4.054], [-6.076, -7.236, -4.054], [-3.038, -7.236, -4.054], [-4.557, -1.385, -3.02], [-1.519, -1.385, -3.02], [-4.557, -7.193, -3.02], [-7.596, -7.193, -3.02], [-7.596, -10.19, -2.931], [-4.557, -10.19, -2.931], [-4.557, -4.382, -2.931], [-1.519, -4.382, -2.931], [-6.076, -10.147, -1.897], [-3.038, -10.147, -1.897], [-3.038, -4.339, -1.897], [-6.076, -4.339, -1.897], [-4.557, -1.52, -1.087], [-1.519, -1.52, -1.087], [-4.557, -7.328, -1.087], [-7.596, -7.328, -1.087], [-3.038, -2.729, -1.02], [-6.076, -2.729, -1.02], [-3.038, -8.537, -1.02], [-6.076, -8.537, -1.02], [-3.038, -0.118, -0.913], [-6.076, -0.118, -0.913], [-3.038, -5.926, -0.913], [-6.076, -5.926, -0.913], [-4.557, -1.303, 0.913], [-1.519, -1.303, 0.913], [-4.557, -7.111, 0.913], [-7.596, -7.111, 0.913], [-7.596, -10.308, 1.02], [-4.557, -10.308, 1.02], [-4.557, -4.5, 1.02], [-1.519, -4.5, 1.02], [-6.076, -11.517, 1.087], [-3.038, -11.517, 1.087], [-3.038, -5.709, 1.087], [-6.076, -5.709, 1.087], [-4.557, -2.89, 1.897], [-1.519, -2.89, 1.897], [-4.557, -8.698, 1.897], [-7.596, -8.698, 1.897], [-3.038, -2.847, 2.931], [-6.076, -2.847, 2.931], [-3.038, -8.655, 2.931], [-6.076, -8.655, 2.931], [-3.038, -0.036, 3.02], [-6.076, -0.036, 3.02], [-3.038, -5.844, 3.02], [-6.076, -5.844, 3.02], [-4.557, -11.61, 4.054], [-7.596, -11.61, 4.054], [-1.519, -5.802, 4.054], [-4.557, -5.802, 4.054], [-3.038, -2.982, 4.864], [-6.076, -2.982, 4.864], [-3.038, -8.79, 4.864], [-6.076, -8.79, 4.864], [-1.519, -4.192, 4.931], [-4.557, -4.192, 4.931], [-7.596, -10.0, 4.931], [-4.557, -10.0, 4.931], [-1.519, -1.58, 5.05], [-4.558, -1.58, 5.05], [-7.595, -7.388, 5.05], [-4.557, -7.388, 5.051], [-3.037, -8.574, 6.871], [-6.076, -8.575, 6.872], [-3.038, -2.766, 6.872], [-6.076, -2.767, 6.872], [-3.037, -5.99, 6.958], [-6.076, -5.991, 6.962], [-6.078, -0.182, 6.961], [-3.04, -0.182, 6.962], [-7.596, -7.188, 7.065], [-4.557, -7.188, 7.065], [-4.56, -1.38, 7.064], [-1.521, -1.379, 7.065], [-3.033, -4.371, 7.79], [-3.037, -10.178, 7.791], [-6.074, -4.37, 7.792], [-6.075, -10.178, 7.793], [-4.552, -4.342, 8.815], [-7.595, -10.144, 8.819], [-4.555, -10.142, 8.817], [-1.516, -4.342, 8.819], [-7.596, -7.29, 9.034], [-4.553, -7.29, 9.034], [-4.56, -1.483, 9.034], [-1.523, -1.482, 9.033], [-6.074, -7.274, 10.084], [-3.036, -7.278, 10.092], [-3.041, -1.468, 10.089], [-6.08, -1.468, 10.086], [-4.553, -4.373, 10.702], [-7.594, -10.164, 10.709], [-4.56, -10.166, 10.708], [-1.516, -4.371, 10.712], [-6.077, -11.429, 10.97], [-6.069, -5.628, 10.975], [-3.044, -11.427, 10.969], [-3.034, -5.629, 10.984], [-6.08, -3.117, 10.983], [-6.075, -8.914, 10.988], [-3.038, -3.114, 10.99], [-3.036, -8.916, 11.005], [-4.768, -1.475, 13.328], [-7.037, -3.643, 14.551], [-1.658, -0.666, 14.568], [-5.52, -9.421, 14.582], [-6.268, -6.52, 14.588], [-3.846, -2.85, 14.694], [-7.662, -11.451, 14.702], [-8.447, -8.593, 14.766], [-3.123, -5.73, 14.773], [-5.078, -4.671, 15.454], [-3.556, -10.453, 15.461], [-5.864, -1.764, 15.463], [-4.331, -7.569, 15.474], [-2.149, -2.36, 16.31], [-5.952, -11.081, 16.329], [-7.449, -5.274, 16.352], [-6.697, -8.171, 16.358], [-4.112, -1.323, 16.77], [-2.578, -7.128, 16.778], [-3.336, -4.238, 16.811], [-7.906, -10.012, 16.824], [-6.213, -3.404, 17.058], [-0.907, -0.488, 17.061], [-4.703, -9.215, 17.071], [-5.454, -6.306, 17.076], [-6.338, -8.081, 18.707], [-7.095, -5.18, 18.703], [-5.58, -10.989, 18.697], [-1.776, -2.273, 18.689], [-3.116, -7.258, 18.918], [-3.875, -4.355, 18.923], [-8.435, -10.162, 18.931], [-4.636, -1.452, 18.906], [-4.32, -9.116, 19.477], [-5.076, -6.212, 19.478], [-0.521, -0.404, 19.47], [-5.838, -3.307, 19.469], [-7.473, -6.822, 20.409], [-2.156, -3.918, 20.405], [-6.715, -9.726, 20.408], [-2.916, -1.015, 20.4], [-2.597, -8.676, 20.931], [-3.354, -5.776, 20.931], [-4.874, 0.029, 20.923], [-4.116, -2.869, 20.922], [-5.451, -7.854, 21.167], [-6.21, -4.95, 21.164], [-4.693, -10.759, 21.162], [-0.895, -2.047, 21.159], [-7.097, -6.729, 22.799], [-1.782, -3.826, 22.794], [-6.338, -9.633, 22.795], [-2.541, -0.922, 22.79], [-3.876, -5.907, 23.039], [-4.638, -3.0, 23.03], [-3.118, -8.805, 23.037], [-5.395, -0.1, 23.029], [-5.076, -7.762, 23.556], [-5.836, -4.858, 23.552], [-4.316, -10.666, 23.547], [-6.596, -1.955, 23.547], [-2.156, -5.47, 24.488], [-2.917, -2.565, 24.478], [-7.472, -8.373, 24.486], [-6.712, -11.278, 24.478], [-3.356, -7.324, 25.057], [-4.117, -4.421, 25.038], [-8.672, -10.23, 25.028], [-4.876, -1.518, 25.042], [-6.217, -6.504, 25.269], [-6.975, -3.597, 25.256], [-5.452, -9.404, 25.261], [-1.656, -0.696, 25.251]]}, "structure_relaxed_in_r2scan": {"lattice_angstrom": [[-6.077, 0.0, 0.0], [-3.038, -11.616, 0.0], [-3.417, -1.56, 43.996]], "species": ["P", "P", "P", "P", "P", "P", "P", "P", "Cr", "Cr", "Cr", "Cr", "Cr", "Cr", "Cr", "Cr", "P", "P", "P", "P", "P", "P", "P", "P", "P", "O", "O", "O", "O", "O", "O", "O", "O", "Ga", "Ga", "Ga", "Ga", "Ga", "Ga", "Ga", "Ga", "O", "O", "O", "O", "O", "O", "O", "O", "Ga", "Ga", "Ga", "Ga", "Ga", "Ga", "Ga", "Ga", "O", "O", "O", "O", "O", "O", "O", "O", "O", "O", "O", "O", "O", "O", "O", "O", "Ga", "Ga", "Ga", "Ga", "Ga", "Ga", "Ga", "Ga", "O", "O", "O", "O", "O", "O", "O", "O", "Ga", "Ga", "Ga", "Ga", "Ga", "Ga", "Ga", "Ga", "O", "O", "O", "O", "O", "O", "O", "O", "O", "O", "O", "O", "O", "O", "O", "O", "Ga", "Ga", "Ga", "Ga", "Ga", "Ga", "Ga", "Ga", "O", "O", "O", "O", "O", "O", "O", "O", "Ga", "Ga", "Ga", "Ga", "Ga", "Ga", "Ga", "Ga", "O", "O", "O", "O", "O", "O", "O", "O", "O", "O", "O", "O", "O", "O", "O", "O", "Ga", "Ga", "Ga", "Ga", "Ga", "Ga", "Ga", "Ga", "O", "O", "O", "O", "O", "O", "O", "O", "Ga", "Ga", "Ga", "Ga", "Ga", "Ga", "Ga", "Ga", "O", "O", "O", "O", "O", "O", "O", "O", "P", "P", "P", "P", "P", "P", "P", "P", "P", "Cr", "Cr", "Cr", "Cr", "Cr", "Cr", "Cr", "Cr", "P", "P", "P", "P", "P", "P", "P", "P", "P", "P", "P", "P", "P", "P", "P", "P", "Cr", "Cr", "Cr", "Cr", "Cr", "Cr", "Cr", "Cr", "P", "P", "P", "P", "P", "P", "P", "P", "P", "P", "P", "P", "P", "P", "P", "P", "Cr", "Cr", "Cr", "Cr", "Cr", "Cr", "Cr", "Cr", "P", "P", "P", "P", "P", "P", "P", "P"], "cartesian_positions_angstrom": [[-5.205, -0.913, -17.094], [-2.924, -9.629, -17.089], [-3.676, -6.75, -17.068], [-4.459, -3.799, -17.083], [-5.752, -8.832, -16.833], [-1.235, -2.963, -16.815], [-1.966, -0.086, -16.794], [-6.52, -5.889, -16.782], [-6.978, -10.667, -16.352], [-3.203, -1.935, -16.353], [-7.728, -7.77, -16.35], [-2.449, -4.852, -16.305], [-3.262, -11.271, -15.468], [-4.77, -5.448, -15.454], [-4.055, -8.394, -15.453], [-5.564, -2.556, -15.465], [-1.469, -1.505, -14.768], [-5.254, -10.257, -14.722], [-6.015, -7.368, -14.753], [-6.785, -4.363, -14.725], [-4.342, -0.706, -14.563], [-8.083, -9.409, -14.612], [-2.814, -6.575, -14.594], [-3.535, -3.497, -14.495], [-5.886, -5.751, -13.318], [-1.516, -4.118, -10.963], [-7.59, -9.936, -10.966], [-4.552, -9.935, -10.975], [-4.554, -4.116, -10.954], [-4.549, -7.427, -10.949], [-7.592, -7.428, -10.939], [-1.516, -1.608, -10.954], [-4.561, -1.61, -10.948], [-3.03, -8.685, -10.709], [-3.036, -2.866, -10.726], [-6.073, -8.689, -10.706], [-6.076, -2.862, -10.699], [-4.555, -5.768, -10.084], [-1.515, -5.767, -10.087], [-7.594, -11.578, -10.082], [-4.556, -11.575, -10.085], [-6.074, -5.755, -9.022], [-3.035, -5.755, -9.023], [-6.073, -11.56, -9.021], [-3.038, -11.562, -9.02], [-3.036, -8.706, -8.812], [-6.072, -8.704, -8.811], [-3.036, -2.888, -8.82], [-6.077, -2.891, -8.807], [-4.554, -8.667, -7.794], [-7.593, -8.666, -7.796], [-4.553, -2.858, -7.799], [-1.522, -2.857, -7.795], [-3.036, -5.85, -7.065], [-6.075, -5.849, -7.064], [-3.037, -0.042, -7.063], [0.001, -0.044, -7.063], [-4.555, -7.049, -6.953], [-7.594, -7.049, -6.952], [-4.556, -1.241, -6.952], [-1.519, -1.241, -6.949], [-1.52, -4.464, -6.865], [-4.556, -4.463, -6.866], [-7.595, -10.272, -6.864], [-4.556, -10.272, -6.863], [-3.037, -11.452, -5.037], [-6.076, -11.452, -5.037], [-6.076, -5.644, -5.038], [-3.037, -5.645, -5.038], [-3.038, -8.846, -4.931], [-6.076, -8.846, -4.931], [-6.076, -3.038, -4.931], [-3.038, -3.038, -4.931], [-7.596, -10.055, -4.864], [-4.557, -10.055, -4.864], [-4.557, -4.247, -4.864], [-1.519, -4.247, -4.864], [-6.076, -1.428, -4.054], [-3.038, -1.428, -4.054], [-6.076, -7.236, -4.054], [-3.038, -7.236, -4.054], [-4.557, -1.385, -3.02], [-1.519, -1.385, -3.02], [-4.557, -7.193, -3.02], [-7.596, -7.193, -3.02], [-7.596, -10.19, -2.931], [-4.557, -10.19, -2.931], [-4.557, -4.382, -2.931], [-1.519, -4.382, -2.931], [-6.076, -10.147, -1.897], [-3.038, -10.147, -1.897], [-3.038, -4.339, -1.897], [-6.076, -4.339, -1.897], [-4.557, -1.52, -1.087], [-1.519, -1.52, -1.087], [-4.557, -7.328, -1.087], [-7.596, -7.328, -1.087], [-3.038, -2.729, -1.02], [-6.076, -2.729, -1.02], [-3.038, -8.537, -1.02], [-6.076, -8.537, -1.02], [-3.038, -0.118, -0.913], [-6.076, -0.118, -0.913], [-3.038, -5.926, -0.913], [-6.076, -5.926, -0.913], [-4.557, -1.303, 0.913], [-1.519, -1.303, 0.913], [-4.557, -7.111, 0.913], [-7.596, -7.111, 0.913], [-7.596, -10.308, 1.02], [-4.557, -10.308, 1.02], [-4.557, -4.5, 1.02], [-1.519, -4.5, 1.02], [-6.076, -11.517, 1.087], [-3.038, -11.517, 1.087], [-3.038, -5.709, 1.087], [-6.076, -5.709, 1.087], [-4.557, -2.89, 1.897], [-1.519, -2.89, 1.897], [-4.557, -8.698, 1.897], [-7.596, -8.698, 1.897], [-3.038, -2.847, 2.931], [-6.076, -2.847, 2.931], [-3.038, -8.655, 2.931], [-6.076, -8.655, 2.931], [-3.038, -0.036, 3.02], [-6.076, -0.036, 3.02], [-3.038, -5.844, 3.02], [-6.076, -5.844, 3.02], [-4.557, -11.61, 4.054], [-7.596, -11.61, 4.054], [-1.519, -5.802, 4.054], [-4.557, -5.802, 4.054], [-3.038, -2.982, 4.864], [-6.076, -2.982, 4.864], [-3.038, -8.79, 4.864], [-6.076, -8.79, 4.864], [-1.519, -4.192, 4.931], [-4.557, -4.192, 4.931], [-7.596, -10.0, 4.931], [-4.557, -10.0, 4.931], [-1.52, -1.585, 5.037], [-4.559, -1.585, 5.038], [-7.596, -7.393, 5.036], [-4.559, -7.393, 5.037], [-3.04, -8.573, 6.862], [-6.078, -8.573, 6.863], [-3.038, -2.767, 6.864], [-6.079, -2.767, 6.866], [-3.039, -5.988, 6.949], [-6.079, -5.988, 6.951], [-6.079, -0.182, 6.951], [-3.041, -0.18, 6.95], [-7.597, -7.188, 7.062], [-4.559, -7.186, 7.062], [-4.559, -1.38, 7.063], [-1.522, -1.38, 7.063], [-3.036, -4.372, 7.796], [-3.043, -10.179, 7.791], [-6.082, -4.372, 7.799], [-6.08, -10.179, 7.793], [-4.558, -4.339, 8.807], [-7.601, -10.14, 8.808], [-4.561, -10.139, 8.808], [-1.522, -4.341, 8.82], [-7.6, -7.286, 9.02], [-4.558, -7.284, 9.02], [-4.561, -1.476, 9.019], [-1.524, -1.475, 9.021], [-6.079, -7.267, 10.081], [-3.041, -7.27, 10.085], [-3.043, -1.464, 10.085], [-6.08, -1.462, 10.08], [-4.559, -4.367, 10.699], [-7.6, -10.156, 10.702], [-4.566, -10.16, 10.705], [-1.522, -4.364, 10.727], [-6.081, -11.417, 10.935], [-6.073, -5.62, 10.949], [-3.048, -11.417, 10.938], [-3.043, -5.622, 10.955], [-6.081, -3.113, 10.952], [-6.083, -8.909, 10.963], [-3.042, -3.112, 10.962], [-3.044, -8.911, 10.974], [-4.75, -1.468, 13.298], [-7.105, -3.724, 14.472], [-1.749, -0.644, 14.573], [-5.593, -9.427, 14.592], [-6.295, -6.513, 14.54], [-3.852, -2.858, 14.703], [-7.662, -11.467, 14.732], [-8.424, -8.579, 14.698], [-3.094, -5.717, 14.744], [-5.075, -4.664, 15.442], [-3.547, -10.441, 15.434], [-5.87, -1.772, 15.431], [-4.339, -7.565, 15.448], [-2.114, -2.368, 16.284], [-5.948, -11.066, 16.329], [-7.436, -5.285, 16.331], [-6.699, -8.169, 16.331], [-4.12, -1.331, 16.758], [-2.597, -7.134, 16.772], [-3.328, -4.257, 16.793], [-7.925, -10.004, 16.811], [-6.18, -3.421, 17.061], [-0.886, -0.47, 17.047], [-4.677, -9.206, 17.068], [-5.434, -6.307, 17.071], [-6.342, -8.084, 18.705], [-7.097, -5.182, 18.701], [-5.577, -10.99, 18.696], [-1.78, -2.276, 18.69], [-3.094, -7.249, 18.907], [-3.852, -4.348, 18.908], [-8.413, -10.153, 18.922], [-4.612, -1.448, 18.891], [-4.308, -9.117, 19.467], [-5.066, -6.216, 19.466], [-0.507, -0.407, 19.457], [-5.826, -3.314, 19.457], [-7.475, -6.822, 20.421], [-2.159, -3.919, 20.413], [-6.718, -9.725, 20.421], [-2.921, -1.016, 20.405], [-2.611, -8.686, 20.934], [-3.368, -5.785, 20.931], [-4.888, 0.019, 20.923], [-4.13, -2.88, 20.924], [-5.444, -7.858, 21.176], [-6.204, -4.952, 21.171], [-4.685, -10.762, 21.169], [-0.885, -2.047, 21.163], [-7.096, -6.732, 22.812], [-1.777, -3.827, 22.803], [-6.334, -9.633, 22.806], [-2.536, -0.921, 22.799], [-3.851, -5.898, 23.051], [-4.612, -2.994, 23.044], [-3.093, -8.798, 23.051], [-5.37, -0.093, 23.041], [-5.06, -7.764, 23.57], [-5.822, -4.859, 23.561], [-4.301, -10.67, 23.554], [-6.582, -1.957, 23.554], [-2.155, -5.465, 24.517], [-2.914, -2.563, 24.509], [-7.474, -8.372, 24.518], [-6.71, -11.278, 24.508], [-3.368, -7.331, 25.082], [-4.129, -4.432, 25.066], [-8.682, -10.242, 25.053], [-4.887, -1.53, 25.067], [-6.201, -6.503, 25.284], [-6.96, -3.598, 25.273], [-5.442, -9.406, 25.279], [-1.638, -0.695, 25.269]]}}], "notes_on_the_results": {"notes": ["the search could add or remove atoms at the chemical potentials given, as if from a reservoir, and the interface energy includes what that gained; had the two crystals been their only source, with pure elements left over, the same cells would give 1.83 J/m², or less if those elements reacted in turn", "the valence edge is the highest level on the k-mesh, without spin–orbit coupling, so the gap and the hole barrier may be a little over this method's converged values"]}, "run_times": ["structure search with the learned potential PET-MAD, 5 runs (241 to 260 atoms): 1,063 to 1,115 s each on 16 vCPUs (AMD EPYC).", "r²SCAN relaxation, 3 runs (258 atoms): 535 to 652 s each on 16 vCPUs (Intel Xeon).", "r²SCAN single point (258 atoms): 419 s on 60 vCPUs (AMD EPYC).", "r²SCAN single point, 2 runs (258 atoms): 282 to 283 s each on 16 vCPUs (Intel Xeon)."]}